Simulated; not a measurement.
{"formula": "Mg5Ni6Ga", "space_group": "Immm", "property": "plasma frequency and Fermi velocity", "method": {"name": "r²SCAN", "program": "The DFT code and BoltzTraP2 26.3.1", "known_error": "In our tests on 28 metals, its plasma frequencies missed the measured ones by 13% in the median and were mostly too high, most of all in the magnets Fe and FeSn, at 1.7 and 2.6 times the measured."}, "notes": ["BoltzTraP2 interpolated the bands from 7774 irreducible k-points. The sums over the Fermi surface are at 300 K, without spin–orbit coupling. The plasma frequency is Drude's, unscreened. All electrons are taken to have one mean free path λ, which isn't calculated. Correlations that make electrons heavier are left out.", "These are the figures of the magnetic order that is given, and can change much with that order."], "caution": "The crystal's structure or ground state is in some doubt; see the notes after the results.", "structure": {"cell": {"a": 4.228, "b": 5.986, "c": 12.669}, "sites": [["Mg", "2a", 0, 0, 0], ["Mg", "4i", 0, 0, 0.3266], ["Mg", "4j", 0.5, 0, 0.1644], ["Ni", "4h", 0, 0.2288, 0.5], ["Ni", "8l", 0, 0.2615, 0.16], ["Ga", "2d", 0.5, 0, 0.5]], "relaxed_in": "r²SCAN", "starting_structure": "a calculated one from the Alexandria database"}, "values": {"plasma_frequency_eV": 5.2, "rms_fermi_velocity_1e5_m_per_s": 6.42, "resistivity_times_mean_free_path_1e-16_ohm_m2": 12.9, "lowest_plasma_frequency_eV": 4.84, "highest_plasma_frequency_eV": 5.38, "resistivity_times_mean_free_path_along_best_axis_1e-16_ohm_m2": 12.1, "resistivity_times_mean_free_path_along_worst_axis_1e-16_ohm_m2": 14.4, "spin_polarisation_of_current_percent": 50}, "ground_state": {"method": "r²SCAN", "program": "dft", "energy_above_hull_meV_per_atom": 68, "magnetic_order": "ferromagnetic"}, "notes_on_the_results": {"notes": ["The plasma frequency is 5.38 eV along a, 5.36 along b and 4.84 along c, with a root mean square of 5.20.", "The resistivity times λ is 12.1 × 10⁻¹⁶ Ω m² along a, 12.4 along b and 14.4 along c, with a harmonic mean of 12.9.", "The mean plasma frequency is 4.49 eV for the majority spin and 2.61 eV for the minority spin, which add in squares. In these sums the two spins have 0.19 and 0.14 states per eV and atom, with root-mean-square velocities of 7.34 and 4.93 × 10⁵ m/s. With one relaxation time, the current's spin polarisation is 50%, in favour of the majority spin.", "The remaining notes are on the crystal's structure and ground state.", "The crystal's relaxation began in space group C2/m with 12 atoms in the primitive cell, and ended within 0.03 Å of the higher symmetry of space group Immm.", "DFT often gives a metal weak moments that the real one lacks, so this one's may not be real."]}, "run_times": {"this_property": ["r²SCAN single point with band energies, 29 runs (12 atoms, 540 k-points, spin-polarised): from 25 s (bands at 452 k-points) to 2.4 min (bands at 518 k-points) on 16 vCPUs, summing to 37 min.", "BoltzTraP2, band interpolation and Boltzmann transport, 4 runs (12 atoms, 16 bands): from 21 s (138 irreducible k-points) to 69 s (2,714 irreducible k-points) on 4 vCPUs (AMD EPYC), summing to 2.4 min.", "BoltzTraP2, band interpolation and Boltzmann transport (12 atoms, 16 bands, 7,774 irreducible k-points): 2.9 min on 32 vCPUs (Intel Xeon).", "Together these used 12 vCPU-hours."]}}